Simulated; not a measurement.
{"formula": "GeAt4O12", "space_group": "P-1", "property": "point defect", "of": {"defect": "interstitial At"}, "method": {"name": "DD-RSH-CAM supercell at one k-point, with the atoms held where r²SCAN left them after a search in PBEsol, and corrected for its size", "program": "VASP 6.6.1, with our DFT code for the band gap and the permittivities, and pydefect 0.10.1 for the correction", "known_error": "This sort of defect wasn't checked systematically, but donors' levels deeper than 0.1 eV were 0.4 eV from measured ones on average, and anion vacancies' 0.2 eV."}, "notes": ["Charges from +5 to +1 were calculated, in a supercell of 68 atoms whose images lie 10.1 Å apart. There, at one mean-value k-point, away from Γ, VASP relaxed 19 defect structures with PBEsol, and then, with r²SCAN, the best at each charge that the defect held. A relaxation stops, often at its first step in the second functional, once it is predicted to gain under 4 meV more in the first or 8 meV in the second, and that gain is counted. One that runs out of steps may have up to 50 meV left. The size correction (after Kumagai and Oba) uses a static permittivity of 14 to 34 by axis.", "Each charge's spin was chosen at a k-point that splits degenerate levels, and in PBEsol unless another came close there, so a higher one may be the true one. Only its likeliest places were calculated, so a lower one may have been missed. Only the nearest neighbours are listed, so longer bonds may be left out.", "In our tests on nine oxides of Zn, Cd or main-group metals, DD-RSH-CAM's gap was always wider than the measured one, by 0.7 eV on average. So this gap may be too wide, and levels may lie nearer one edge or both than is given.", "The remaining notes are on the crystal's structure and ground state.", "Nearly all the compounds of At from which the hull is built are copies of like elements' compounds, so a missing competing phase is likelier than usual.", "Spin–orbit coupling, left out unless a result names it, is strong in At. In our r²SCAN tests it raised four astatides' formation energies by 0.2 eV per At atom, lowered KAtF₄'s by as much, and narrowed the astatides' gaps by up to 0.9 eV.", "The gap in r²SCAN is typically 20 to 30% too narrow, by our tests.", "With spin–orbit coupling a gap in r²SCAN is usually too narrow, so it needn't be nearer the real one than the gap without."], "caution": "Some of these results are doubtful; see the notes after them.", "structure": {"cell": {"a": 5.065, "b": 6.019, "c": 8.132, "alpha": 88.39, "beta": 87.1, "gamma": 89.83}, "sites": [["Ge", "1a", 0, 0, 0], ["At", "2i", 0.0113, 0.7181, 0.3345], ["At", "2i", 0.4894, 0.7794, 0.728], ["O", "2i", 0.1593, 0.2391, 0.8773], ["O", "2i", 0.1894, 0.0426, 0.1934], ["O", "2i", 0.179, 0.5712, 0.6087], ["O", "2i", 0.2694, 0.1092, 0.5484], ["O", "2i", 0.2723, 0.8001, 0.9319], ["O", "2i", 0.3437, 0.4954, 0.2167]], "relaxed_in": "r²SCAN", "starting_structure": "a guess, made by putting other elements into another crystal's structure, with its cell estimated from like compounds, by learned potentials and a fit to DFT's volumes"}, "values": {"host_band_gap_eV": 4.1, "stable_charges": null, "transition_levels": [{"charges": "+5/+4", "above_valence_band_eV": 1.02, "below_conduction_band_eV": 3.08}, {"charges": "+4/+3", "above_valence_band_eV": null, "below_conduction_band_eV": null}, {"charges": "+3/+1", "above_valence_band_eV": null, "below_conduction_band_eV": null}, {"charges": "+1/0", "above_valence_band_eV": null, "below_conduction_band_eV": null}]}, "ground_state": {"method": "r²SCAN", "program": "our DFT code", "energy_above_hull_meV_per_atom": 58, "magnetic_order": "none"}, "notes_on_the_results": {"notes": ["VASP then ran DD-RSH-CAM on five of the defect's structures and on the perfect cell, with the atoms held. Those are the states that were stable in r²SCAN or might become so, and the hybrid hasn't tested any other charge. The valence-band top is the perfect cell's highest level, moved by r²SCAN's step from its k-point to the true top, and the gap of 4.1 eV is DD-RSH-CAM's by our DFT code. These values leave out spin–orbit coupling, which narrows the ground state's gap by 0.44 eV. DD-RSH-CAM's share of exact exchange falls from 100% at short range to 19% at long range, which is the inverse of the crystal's electronic permittivity, and is half way between at 0.4 Å.", "The study in r²SCAN has these doubts. The closed shell at a charge of +3 came out unstable beside a stable open one, from whose structure it wasn't started. So a lower form or spin of it may have been missed, and its energy and levels aren't settled. That charge may be the lowest in mid-gap, so the energy there isn't settled. No charge more negative than +1 was calculated. The defect may rearrange again to take more carriers, so which of those are stable isn't known. The hybrid ran only on its structures, so a level beside a charge of +3 and 0 isn't settled here either.", "As the Fermi level rises through the gap, the defect's charge seems to go from +5 to +4, then +3, then +1, then 0. (+5/+4) lies 1.02 eV above the valence-band top and 3.08 eV below the conduction-band bottom. (+4/+3) isn't settled, and came out 2.20 eV above the valence-band top and 1.90 eV below the conduction-band bottom. (+3/+1) isn't settled, and came out 2.32 eV above the valence-band top and 1.78 eV below the conduction-band bottom. It takes more than one electron at once (negative U), and there the charge +2 lies 0.35 eV higher. (+1/0) isn't settled: at a charge of 0, its electron might trap itself in so polar a crystal, and no distortion that would trap it was calculated. It isn't known whether the defect can turn negative.", "Counting from the valence-band top, the study from r²SCAN's energies, in HSE06's gap of 3.3 eV, has (+5/+4) at 1.16 eV; (+4/+1) at 1.90 eV; (+1/0) not settled. That puts (+5/+4) 2.14 eV and (+4/+1) 1.40 eV below HSE06's conduction-band bottom. Not all of that study's levels are settled.", "At a charge of +3, it has 4 O at 2.17 to 2.22 Å. At a charge of +4, with one unpaired electron and 64% of the atoms' spin on one At, it has 5 O at 2.00 to 2.25 Å. At a charge of +1, it has 4 O at 2.12 to 2.35 Å, and 3 O atoms have moved 0.7 to 0.9 Å off their sites. At a charge of +5, it has 6 O at 2.10 to 2.33 Å.", "At a charge of +4, DD-RSH-CAM leaves a force of 2.3 eV/Å, net of any in the perfect cell, on an atom, so that state might gain up to some tenths of an eV by relaxing.", "At a charge of +3 and +1 at least one starting structure didn't settle, or rearranged the whole cell, and is left out. At a charge of +5 the correction for the cell's size is 3.4 eV. It takes the charge as a point, and hasn't been tested here at so high a charge, so what rests on that state is less sure than usual. The search stops at a charge of +5, though the defect has more electrons to lose. So a level may be missing where the Fermi level is low."]}, "run_times": {"this_property": ["Our DFT code, r²SCAN DFPT permittivity and Born charges with their ground state (17 atoms, 72 k-points, 384-point k-mesh for the field's response in a reduced basis): 5.1 min on 16 vCPUs (AMD EPYC).", "Our DFT code, RPA@r²SCAN dielectric matrix at one q-point with its ground state (17 atoms, 2 k-points, 1,032 empty bands, 150 eV screening cutoff): 21 s on 16 vCPUs (Intel Xeon).", "Our DFT code, DD-RSH-CAM single point (17 atoms, 40 k-points): 2.3 min on 16 vCPUs (Intel Xeon).", "Our DFT code, DD-RSH-CAM's screened stand-in single point with band energies (17 atoms, 40 k-points, bands at 2 k-points): 96 s on 16 vCPUs (AMD EPYC).", "Our DFT code, r²SCAN single point (17 atoms, 40 k-points): 19 s on 4 vCPUs (Intel Xeon).", "Our DFT code, HSE06 single point with band energies (17 atoms, 40 k-points, bands at 2 k-points): 2.3 min on 16 vCPUs (Intel Xeon).", "Our DFT code, r²SCAN single point with band energies (17 atoms, 80 k-points, bands at 4 k-points): 17 s on 16 vCPUs (Intel Xeon).", "Our DFT code, r²SCAN DFPT Γ-point phonons, permittivity and Born charges with their ground state (17 atoms, 72 k-points, 384-point k-mesh for the field's response in a reduced basis): 45 min on 16 vCPUs (Intel Xeon).", "pydefect, finite-size charge corrections, 30 runs: 1 to 4 s each on 4 vCPUs, summing to 74 s.", "Its runs, timed or not, include those on the perfect crystal, and the semilocal search for the defect's structures."]}}